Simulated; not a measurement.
{"formula": "Cu3SbSe4", "space_group": "I-42m", "property": "the band gap in LAK, TASK, mTASK or HLE17, semilocal stand-ins for a hybrid", "method": {"name": "a meta-GGA made for gaps, starting from the crystal as relaxed in r²SCAN", "program": "VASP 6.6.1", "settings": {"functional": "LAK"}, "run_in": "LAK", "in_general": "Each meta-GGA is self-consistent on the ground state's structure and magnetic order, without spin–orbit coupling. In our tests against measured gaps, mean errors for s–p semiconductors and wide-gap insulators were: TASK +0.1 and −0.5 eV, mTASK +0.4 and +0.5, LAK −0.2 and −2.4, HLE17 −0.3 and −1.7, and r²SCAN −0.6 and −2.5. All were low for oxides with empty d shells, and TASK averaged −0.7 in oxides and fluorides. VASP gives the levels, and our own scripts find the band edges. Any check in GPAW calls Libxc through a wrapper of our own for LAK and HLE17, and makes some of its PAW files afresh."}, "values": {"band_gap_in_LAK_in_eV": 0, "excess_of_the_least_direct_gap_over_the_band_gap_in_LAK_in_eV": null}, "structure": {"cell": {"a": 5.664, "c": 11.286}, "sites": [["Cu", "2a", 0, 0, 0], ["Cu", "4d", 0, 0.5, 0.25], ["Sb", "2b", 0, 0, 0.5], ["Se", "8i", 0.2343, 0.2343, 0.1337]], "relaxed_in": "r²SCAN", "starting_structure": "a measured one from the Crystallography Open Database"}, "notes_on_the_results": {"notes": ["Band gap in LAK, by VASP, on the structure that r²SCAN gave: none, as the valence and conduction bands overlap, by at least 0.43 eV. The valence bands' top is at Γ, and the conduction bands' bottom at a point near k = (0.5, 0.5, 0.04). The bands cross or nearly do, for instance at a point near k = (0.49, 0.49, 0.03). It was run without spin, as the ground state has no moments, so a gap that needs moments, as a Mott insulator's does, would be missed. Here k is in the reciprocal axes of the conventional cell.", "Band gap in r²SCAN itself, by our DFT code in the ground state: none, as the valence and conduction bands overlap, by at least 0.48 eV. The valence bands' top is at Γ, and the conduction bands' bottom at a point near k = (0.51, 0.49, 0.13). The bands cross or nearly do, for instance at Γ."]}, "run_times": {"this_calculation": ["VASP, LAK ground state and band-edge search (8 atoms, 147 k-points): 9.8 min on 16 vCPUs (Intel Xeon)."]}}